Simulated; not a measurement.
{"formula": "Na2PuZr2S6", "space_group": "C2/m", "property": "band gap", "method": {"name": "HSE06, without phonons or spin–orbit coupling", "program": "dft", "known_error": "In our tests HSE06 left no gap in two magnets that are measured to have one of about 1 eV or more."}, "notes": ["The calculation keeps the crystal's symmetry, so it could miss a gap that needs orbitals or charges to order, or atoms to pair.", "The remaining notes are on the crystal's structure and ground state.", "A partly filled 5f shell has several states in r²SCAN, and a calculation can end in one that is up to 0.1 eV per atom above the lowest, with another gap and another ranking of the magnetic orders. In our tests, r²SCAN's volumes for metals with moments on plutonium ran from 6% too small to 10% too large.", "The ground state's moments on plutonium are the spins alone, without the orbital moments that spin–orbit coupling brings. The real moments on plutonium, and their order, may be quite different, and in many such metals they vanish.", "DFT can miss strong correlation in the 5f bands of plutonium, so the real states at the Fermi level may be quite different.", "r²SCAN can give a metal moments that are too large, or that the real one lacks, and can choose the wrong order."], "caution": "The crystal's structure or ground state is in some doubt; see the notes after the results.", "values": {"band_gap_eV": 0.0}, "structure": {"cell": {"a": 6.563, "b": 11.603, "c": 7.05, "beta": 108.13}, "sites": [["Na", "4g", 0, 0.1628, 0], ["Pu", "2c", 0, 0, 0.5], ["Zr", "4h", 0, 0.3345, 0.5], ["S", "4i", 0.28, 0, 0.2774], ["S", "8j", 0.2451, 0.1786, 0.7197]], "relaxed_in": "r²SCAN", "starting_structure": "a calculated one from the Alexandria database"}, "ground_state": {"method": "r²SCAN", "program": "dft", "energy_above_hull_meV_per_atom": 30, "band_gap_eV": 0.0, "band_gap_with_spin_orbit_eV": 0.0, "magnetic_order": "antiferromagnetic", "kind_of_order_is_decided_in_this_method": false}, "notes_on_the_results": {"notes": ["The remaining notes are on the crystal's structure and ground state.", "The magnetic order is undecided, since the lowest states are too close to rank with confidence."]}, "run_times": {"this_property": ["HSE06 single point with band energies, 2 runs (22 atoms, 30 k-points, bands at 8 k-points, spin-polarised): 14 to 31 min each on 32 vCPUs.", "PBEsol+U single point, 3 runs (22 atoms, 9 k-points, spin-polarised): 26 to 34 s each on 4 vCPUs (Intel Xeon), summing to 86 s.", "PBEsol+U search for the lowest filling of the orbitals (22 atoms, 9 k-points, spin-polarised, light settings): 63 s on 4 vCPUs (Intel Xeon).", "Together these used 24 vCPU-hours."]}}